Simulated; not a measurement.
{"formula": "Ti8CrBi2", "space_group": "Immm", "property": "Bader charges", "method": {"name": "r²SCAN, with Bader's analysis of the density", "program": "our DFT code", "known_error": "In our tests on over 100 crystals, our DFT code's and VASP's mean charges of an element differed by 0.01 e in the median, and by about 0.3 e at most, in perchlorates, where our DFT code's match a calculation with all the electrons."}, "notes": ["Sites are numbered by element in the order of the structure's list, and are given only where an element's atoms differ by 0.05 e or more.", "A Bader charge is not an oxidation state: in a salt it's usually smaller, and in an alloy it also counts how the atoms share the space.", "Our own script averages the atoms' charges, and gives any maximum of the density on a bond between two like atoms of a non-metal or metalloid to those atoms.", "Electrons between the atoms, as in an electride, count as an atom's unless the density has a maximum there.", "The values leave out spin–orbit coupling.", "The remaining notes are on the crystal's structure and ground state.", "r²SCAN puts the magnetic metals Cr, Fe and Co too low in energy beside many of their compounds, so one that has been made can seem unstable, most of all where that element is among its competing phases.", "r²SCAN can give a metal moments that are too large, or that the real one lacks, and can choose the wrong order."], "values": {"mean_charges_e": {"Ti": 0.6, "Cr": -1.53, "Bi": -1.65}, "charges_of_unlike_sites_e": {"Ti1": 0.57, "Ti2": 0.66, "Ti3": 0.59}, "mean_basin_volumes_Å3": {"Ti": 14.5, "Cr": 19.6, "Bi": 31.8}}, "structure": {"cell": {"a": 4.782, "b": 6.232, "c": 13.398}, "sites": [["Ti", "4g", 0, 0.2546, 0], ["Ti", "4i", 0, 0, 0.1649], ["Ti", "8l", 0, 0.2352, 0.3804], ["Cr", "2b", 0, 0.5, 0.5], ["Bi", "4j", 0.5, 0, 0.3085]], "relaxed_in": "r²SCAN", "starting_structure": "a calculated one from the Alexandria database"}, "ground_state": {"method": "r²SCAN", "program": "our DFT code", "energy_above_hull_meV_per_atom": 91, "magnetic_order": "antiferromagnetic"}, "run_times": {"this_property": ["Our DFT code, r²SCAN single point with Bader charges (22 atoms, 240 k-points, spin-polarised): 4.1 min on 16 vCPUs (Intel Xeon)."]}}